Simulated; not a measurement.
{"material": "amorphous Si₆₂Al₁₇Mg₁₂Ba₉ oxynitride with 52% N", "family": "silicate glasses and oxynitrides", "design": {"base": "Si", "second": "Mg", "second_percent": 12, "third": "Al", "third_percent": 17, "fourth": "Ba", "fourth_percent": 9, "nitrogen": 52}, "nominal_atomic_percent": {"Al": 7.22, "Ba": 3.82, "Mg": 5.1, "N": 29.9, "O": 27.6, "Si": 26.35}, "method": "One cell of this glass, which learned potentials quenched from the melt and DFT then relaxed. One cell's values scatter about the glass's. Springs kept the hot anions from pairing. So fast a quench leaves more disorder than a real glass has, and the composition may really crystallise or unmix. VASP then calculated the cells in r²SCAN+rVV10 at one k-point, without spin. A cell counts as relaxed if no force is over 0.15 eV/Å. A learned potential proposes how the ions follow a strain or a field, and directions in which it slides are pinned. That can leave one cell's modulus a fifth too high. The moduli are Voigt's averages, an upper bound. Neighbours are counted within 1.32 times the cation's usual distance to its three nearest anions, and their means are over the cations. The mean bond length averages each kind of bond's median. The formation energy is from the elements' crystals and molecules, whose runs had their own cutoff and k-meshes, with no correction. The electrons' responses are plain r²SCAN's. The spectrum is of independent electrons on a finer mesh, with the empty bands raised by HSE06's shift. Tauc's line is fitted where α is 30,000 to 200,000 per cm, and no gap is given where it ends well below the cells' lowest transitions. The index is at 633 nm, from ε∞ in a finite field, with that spectrum's dispersion.", "check_against_measurements": {"summary": "Against measurements on dense films and bulk glasses of oxides and oxynitrides, this method's mean error, and its root-mean-square error in a change, were: density 1% low and 5% (45 cases); Young's modulus 18% low and 21% (29 cases); index 1% high and 3% (34 cases); dielectric constant κ 3% low and 37% (76 cases); Tauc gap 13% low and 23% (31 cases, and 1 with no value). Over amorphous materials of all sorts, they were 1% high and 2% for 50 bond lengths, and 1% high and 13% for 53 coordination numbers. No formation energy or thermal conductivity was compared.", "properties": {"density": {"bar": "met", "least_change_taken_as_resolved": "12%"}, "Young's modulus": {"bar": "missed, with an error in a change of 21% (23% among films), against a bar of 11% and 64% for predicting no change", "least_change_taken_as_resolved": "26%"}, "refractive index": {"bar": "missed, with an error in a change of 4.1% among films, against a bar of 3.5% and 19% for predicting no change", "least_change_taken_as_resolved": "7%"}, "dielectric constant κ": {"bar": "missed, with an error in a change of 37% (45% among films), against a bar of 15% and 90% for predicting no change", "least_change_taken_as_resolved": "45%"}, "Tauc gap": {"bar": "missed, with an error in a change of 23%, against a bar of 9% and 39% for predicting no change", "least_change_taken_as_resolved": "26%"}, "mean bond length": {"bar": "missed, with an error in a change of 2.7% among films, against a bar of 2% and 22% for predicting no change", "least_change_taken_as_resolved": "4%"}, "mean coordination number": {"bar": "missed, with an error in a change of 13% (15% among films), against a bar of 10% and 69% for predicting no change", "least_change_taken_as_resolved": "17%"}}}, "atoms_in_the_cell": {"Al": 7, "Ba": 4, "Mg": 5, "N": 29, "O": 28, "Si": 26}, "density_g_per_cm3": 3.265, "youngs_modulus_gpa": 131.946, "mean_coordination": 4.571, "mean_bond_length_angstrom": 2.017, "formation_energy_ev_per_atom": -2.047, "bulk_modulus_gpa": 93.672, "shear_modulus_gpa": 52.143, "failures": [], "structure_from_the_learned_potential": {"cubic_cell_side_angstrom": 10.762, "positions_angstrom": {"Al": [[6.937, 7.18, 0.649], [10.349, 2.591, 10.137], [6.242, 4.834, 7.182], [3.987, 2.44, 7.624], [3.394, 5.29, 7.19], [9.427, 3.078, 4.574], [8.942, 8.579, 4.187]], "Ba": [[3.328, 0.342, 10.201], [1.617, 2.907, 2.443], [5.465, 3.093, 4.321], [6.717, 3.744, 0.246]], "Mg": [[5.714, 6.896, 5.189], [0.879, 2.378, 7.393], [4.282, 6.551, 2.126], [0.285, 6.431, 7.339], [2.202, 7.579, 9.332]], "N": [[9.086, 4.819, 3.844], [0.024, 5.825, 1.258], [1.589, 4.552, 7.345], [9.774, 1.748, 3.32], [7.912, 9.122, 2.767], [3.25, 5.391, 9.083], [10.053, 7.367, 3.268], [6.307, 6.804, 7.436], [1.424, 0.503, 4.456], [0.532, 5.957, 5.363], [1.183, 9.535, 9.522], [3.365, 9.742, 5.911], [7.347, 3.736, 8.165], [2.57, 4.137, 4.662], [5.636, 6.757, 10.104], [4.682, 4.008, 6.954], [9.019, 5.633, 7.049], [0.808, 4.019, 10.171], [2.083, 6.298, 3.092], [6.467, 9.399, 8.606], [7.798, 8.651, 0.051], [1.576, 8.431, 4.472], [5.515, 8.746, 4.33], [1.462, 8.15, 7.206], [3.419, 6.688, 5.821], [8.176, 7.363, 5.388], [2.606, 2.483, 8.83], [2.83, 6.921, 0.509], [9.714, 2.839, 8.297]], "O": [[3.796, 1.56, 1.806], [4.579, 0.539, 4.126], [9.29, 10.28, 9.24], [0.299, 1.038, 10.523], [8.735, 8.074, 8.162], [10.145, 9.328, 0.73], [3.126, 1.71, 6.245], [9.11, 5.141, 9.792], [0.448, 6.6, 9.342], [8.311, 2.538, 5.841], [5.84, 7.623, 1.961], [1.172, 0.227, 7.112], [4.516, 4.939, 0.903], [5.933, 10.717, 6.2], [3.978, 8.238, 8.608], [7.268, 2.481, 2.426], [8.436, 0.422, 1.17], [9.276, 2.822, 0.775], [7.58, 0.955, 7.883], [5.016, 1.112, 8.343], [8.073, 6.053, 1.52], [0.196, 3.133, 5.522], [4.694, 5.681, 3.79], [0.279, 10.131, 2.73], [5.489, 10.199, 1.95], [9.594, 10.092, 4.891], [6.921, 5.061, 5.485], [2.971, 9.898, 2.515]], "Si": [[9.401, 5.988, 2.482], [4.903, 10.03, 5.168], [4.219, 0.231, 2.562], [6.222, 8.966, 2.818], [4.116, 5.931, 10.432], [2.087, 4.067, 9.007], [2.548, 8.187, 5.885], [8.591, 9.551, 1.265], [1.678, 9.811, 3.494], [2.352, 0.387, 5.864], [8.199, 2.368, 7.455], [10.604, 10.262, 10.263], [3.181, 5.66, 4.392], [8.89, 4.448, 8.318], [8.659, 1.834, 1.966], [10.661, 5.461, 10.32], [1.113, 9.569, 7.905], [0.717, 6.994, 4.095], [8.482, 5.638, 5.248], [6.184, 0.126, 7.787], [7.983, 7.125, 7.092], [8.081, 9.159, 9.235], [5.525, 7.825, 8.69], [1.618, 6.396, 1.504], [10.459, 0.321, 3.96], [1.214, 4.442, 5.65]]}}, "structure_relaxed_by_dft": {"cubic_cell_side_angstrom": 10.752, "positions_angstrom": {"Al": [[6.923, 7.186, 0.647], [10.342, 2.573, 10.124], [6.238, 4.831, 7.172], [3.987, 2.439, 7.639], [3.388, 5.286, 7.191], [9.414, 3.069, 4.564], [8.938, 8.574, 4.184]], "Ba": [[3.356, 0.285, 10.174], [1.601, 2.916, 2.335], [5.454, 3.095, 4.305], [6.704, 3.764, 0.249]], "Mg": [[5.701, 6.884, 5.19], [0.906, 2.365, 7.381], [4.261, 6.562, 2.13], [0.287, 6.397, 7.33], [2.194, 7.561, 9.303]], "N": [[9.08, 4.813, 3.834], [0.018, 5.826, 1.258], [1.59, 4.533, 7.335], [9.766, 1.749, 3.308], [7.904, 9.101, 2.765], [3.226, 5.414, 9.076], [10.05, 7.361, 3.256], [6.302, 6.803, 7.429], [1.426, 0.498, 4.458], [0.535, 5.937, 5.352], [1.192, 9.514, 9.521], [3.362, 9.736, 5.928], [7.345, 3.727, 8.15], [2.572, 4.128, 4.638], [5.627, 6.76, 10.092], [4.675, 4.004, 6.954], [9.012, 5.628, 7.045], [0.797, 4.009, 10.168], [2.09, 6.302, 3.086], [6.468, 9.395, 8.598], [7.791, 8.649, 0.047], [1.582, 8.419, 4.472], [5.493, 8.733, 4.326], [1.444, 8.125, 7.202], [3.427, 6.677, 5.827], [8.181, 7.354, 5.381], [2.631, 2.486, 8.873], [2.825, 6.945, 0.507], [9.711, 2.827, 8.292]], "O": [[3.782, 1.565, 1.792], [4.555, 0.543, 4.13], [9.304, 10.279, 9.236], [0.321, 1.032, 10.55], [8.73, 8.079, 8.146], [10.142, 9.295, 0.734], [3.088, 1.719, 6.278], [9.091, 5.131, 9.787], [0.442, 6.582, 9.329], [8.295, 2.537, 5.83], [5.823, 7.625, 1.953], [1.152, 0.214, 7.109], [4.483, 4.945, 0.903], [5.936, 10.711, 6.188], [3.976, 8.256, 8.594], [7.251, 2.483, 2.416], [8.441, 0.416, 1.172], [9.273, 2.819, 0.772], [7.595, 0.942, 7.873], [5.028, 1.116, 8.332], [8.052, 6.056, 1.521], [0.188, 3.119, 5.518], [4.7, 5.684, 3.785], [0.282, 10.124, 2.72], [5.49, 10.206, 1.952], [9.597, 10.079, 4.89], [6.913, 5.061, 5.481], [2.965, 9.893, 2.505]], "Si": [[9.39, 5.982, 2.474], [4.892, 10.021, 5.17], [4.212, 0.24, 2.561], [6.215, 8.96, 2.819], [4.1, 5.953, 10.424], [2.087, 4.065, 9.017], [2.546, 8.175, 5.891], [8.587, 9.532, 1.266], [1.676, 9.799, 3.496], [2.345, 0.384, 5.87], [8.201, 2.361, 7.447], [10.613, 10.244, 10.273], [3.184, 5.657, 4.387], [8.885, 4.438, 8.31], [8.648, 1.83, 1.961], [10.644, 5.451, 10.318], [1.071, 9.541, 7.904], [0.716, 6.985, 4.091], [8.478, 5.633, 5.237], [6.193, 0.123, 7.777], [7.98, 7.123, 7.083], [8.084, 9.162, 9.226], [5.523, 7.823, 8.682], [1.607, 6.436, 1.502], [10.455, 0.327, 3.955], [1.22, 4.417, 5.633]]}}, "run_times": ["melt and quench on the learned potential PET-MAD-S 1.6 (with VASP's single points, to correct its pressure), 6 runs (97 to 103 atoms): 8,128 to 13,578 s each on 4 vCPUs (AMD EPYC).", "r²SCAN+rVV10 relaxation in VASP, 6 runs (97 to 103 atoms): 222 to 1,199 s each on 16 vCPUs (AMD EPYC, Intel Xeon).", "r²SCAN response to a field in VASP, 4 runs (97 to 101 atoms): 753 to 1,401 s each on 16 vCPUs (AMD EPYC, Intel Xeon).", "r²SCAN+rVV10 force constants in VASP, 4 runs (97 to 101 atoms): 510 to 928 s each on 16 vCPUs (AMD EPYC, Intel Xeon).", "r²SCAN+rVV10 elastic constants in VASP, 6 runs (97 to 103 atoms): 783 to 1,264 s each on 16 vCPUs (AMD EPYC, Intel Xeon).", "HSE06 levels in VASP, 4 runs (97 to 101 atoms): 131 to 196 s each on 16 vCPUs (AMD EPYC, Intel Xeon).", "r²SCAN optical spectrum in VASP, 4 runs (97 to 101 atoms): 496 to 781 s each on 16 vCPUs (AMD EPYC)."]}